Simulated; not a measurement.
{"formula": "Ca4InO5", "space_group": "I4/m", "property": "surface energy and work function", "of": {"face": "(3 1 0)", "termination": "Ca4InO5, with Ca4InO5 at 2.42 Å beneath it as cut"}, "method": {"name": "r²SCAN on a slab", "program": "dft", "known_error": "In our r²SCAN tests, work functions were 0.2 eV too low on average and up to 0.7 (37 faces of 16 crystals), and five elements' mean surface energies within 21% of measurement; compounds' are untested."}, "notes": ["The surface stress is rough: in our test on one face of a metal, it went from 0.8 to 1.9 N/m with the mesh and the thickness.", "The cut breaks 13.8 Ca–O (2.37 to 2.44 Å) and 3.5 In–O (2.50 Å) bonds per nm², for the two new faces together.", "The slab is bare and stoichiometric. A learned potential (PET-OMat) chose its cut and starting positions, from which r²SCAN relaxed it. A reconstruction may have been missed, and no other thickness was tried."], "caution": "Some of these results are doubtful; see the notes after them.", "structure": {"cell": {"a": 7.665, "c": 4.774}, "sites": [["Ca", "8h", 0.1988, 0.3969, 0], ["In", "2a", 0, 0, 0], ["O", "2b", 0, 0, 0.5], ["O", "8h", 0.1049, 0.6908, 0]], "relaxed_in": "r²SCAN", "starting_structure": "a calculated one from the Alexandria database", "slab": {"atoms": 50, "thickness_A": 12.1, "surface_cell": {"a": 4.77, "b": 12.35, "gamma": 78.9}}}, "values": {"surface_energy_J_per_m2": 0.35, "work_function_eV": 2.27, "tensile_surface_stress_averaged_over_directions_N_per_m": 3.0, "outer_atoms_move_out_from_slab_middle_A": {"O": {"least": -0.37, "greatest": -0.02}, "Ca": {"least": -0.13, "greatest": -0.02}, "In": 0.76}}, "ground_state": {"method": "r²SCAN", "program": "dft", "energy_above_hull_meV_per_atom": 124, "magnetic_order": "none"}, "notes_on_the_results": {"notes": ["The atoms of so soft a crystal can stay where the learned potential left them, with forces under the limit, so the outer atoms' moves are unsure."]}, "run_times": {"this_property": ["The learned potential PET-OMat, first guess at the structure, which DFT may not use (10 atoms): 8 s on 4 vCPUs (AMD EPYC).", "The learned potential PET-OMat, screening and relaxations of candidate slabs, 4 runs (at most 112 atoms): from 70 s (1 face) to 4.4 min (14 faces) on 16 vCPUs, summing to 9.1 min.", "r²SCAN relaxation in a fixed cell, 4 runs (cell with vacuum): from 64 s (30 atoms, 40 k-points, 7 steps) to 4.2 min (60 atoms, 32 k-points, 11 steps) on 16 vCPUs (AMD EPYC), summing to 8.8 min.", "r²SCAN single point, 8 runs: from 34 s (10 atoms, 1,620 k-points) to 3.0 min (60 atoms, 60 k-points, cell with vacuum) on 16 vCPUs (AMD EPYC), summing to 11 min.", "Together these used 7.7 vCPU-hours.", "These runs were for 4 cuts of its faces together."]}}